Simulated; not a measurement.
{"formula": "Ni7GaSb2", "space_group": "I4/mmm", "property": "orbital make-up of the electronic states", "method": {"name": "r²SCAN, with Löwdin's projections of the states", "program": "our DFT code", "known_error": "In our tests on 61 crystals, our DFT code and VASP agreed within 0.05 eV on a centre and 1 point on a share nine times in ten, but another choice of orbitals often changes a share by 10 to 60% of itself, and typically moves a centre by 0.1 eV, or by 0.3 for an early metal's d and 0.7 for a metal's p."}, "notes": ["Our DFT code projects the states on free atoms' orbitals, made orthogonal by Löwdin's method, and our own script averages over energy, so counts and shares are approximate.", "A shell's centre is the mean energy of the middle 80% of its filled states, over all its element's atoms, and its marks are the means around their 10% and 90% points. Its count includes its share of the bonds, so a formally empty shell has one too.", "Energies are from the Fermi level, and states are counted down to −12 eV, or −17 for Ga 4s, Ga 4p, Sb 5s and Sb 5p. A shell may have gaps between its marks, so its centre is a mean and needn't be a level. Weight in a distant band can pull a mark far out, and the centre too.", "Densities of states are of both spins, and are converged to about 5%, except beside narrow peaks and in dips. Those at the Fermi level are averaged over about 0.1 eV, so beside a steep edge they take in its tail.", "The rest of the states lies in shells that aren't named, such as most elements' outer s, or in no orbital, as between the atoms. Most metals' empty p shells aren't projected on, so their neighbours' counts and shares take in part of that weight.", "These states are calculated without spin–orbit coupling, which would split Sb 5p."], "values": {"filled_shells": {"Ni 3d": {"electrons_per_atom": 8.9, "centre_eV": -1.79, "lower_mark_eV": -3.5, "upper_mark_eV": -0.6}, "Ga 4s": {"electrons_per_atom": 1.3, "centre_eV": -7.68, "lower_mark_eV": -9.5, "upper_mark_eV": -3.0}, "Ga 4p": {"electrons_per_atom": 2.6, "centre_eV": -4.17, "lower_mark_eV": -7.0, "upper_mark_eV": -1.7}, "Sb 5s": {"electrons_per_atom": 1.6, "centre_eV": -10.35, "lower_mark_eV": -11.7, "upper_mark_eV": -5.4}, "Sb 5p": {"electrons_per_atom": 3.6, "centre_eV": -4.23, "lower_mark_eV": -6.2, "upper_mark_eV": -1.3}}, "states_at_the_fermi_level_per_eV_per_atom": 0.53, "mean_states_per_eV_per_atom_in_ranges_from_the_fermi_level": {"−1.5 to 0 eV": 2.03, "−0.3 to 0 eV": 0.98, "0 to 0.3 eV": 0.32, "0 to 1.5 eV": 0.43}, "shares_at_the_fermi_level_percent": {"Ni 3d": 78, "Sb 5p": 12, "Ga 4p": 3, "Ga 4s": 1, "Sb 5s": 1, "the rest": 6}, "states_at_the_fermi_level_per_eV_per_atom_of_its_element": {"Ni 3d": 0.59, "Ga 4s": 0.061, "Ga 4p": 0.15, "Sb 5s": 0.023, "Sb 5p": 0.31}}, "structure": {"cell": {"a": 3.602, "c": 21.133}, "sites": [["Ni", "2a", 0, 0, 0], ["Ni", "4d", 0, 0.5, 0.25], ["Ni", "8g", 0, 0.5, 0.0804], ["Ga", "2b", 0, 0, 0.5], ["Sb", "4e", 0, 0, 0.1652]], "relaxed_in": "r²SCAN", "starting_structure": "a calculated one from the Alexandria database"}, "ground_state": {"method": "r²SCAN", "program": "our DFT code", "energy_above_hull_meV_per_atom": 79, "magnetic_order": "none"}, "notes_on_the_results": {"notes": ["Within 1.5 eV of the Fermi level the density of states, per eV and atom and averaged over about 0.1 eV, is highest (3.74) at −1.10 eV. It stays above half of that from −1.93 to −0.78 eV, which reaches beyond those 1.5 eV. Within 1.5 eV of the Fermi level it is lowest (0.25) at +0.30 eV."]}, "run_times": {"this_property": ["Our DFT code, r²SCAN single point with density of states (10 atoms, 10×10×10 k-mesh, 19×19×19 k-mesh for the density of states): 28 s on 16 vCPUs (AMD EPYC)."]}}